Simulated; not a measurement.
{"formula": "Pd2HfSn", "space_group": "Fm-3m", "property": "plasma frequency and Fermi velocity", "method": {"name": "r²SCAN", "program": "The DFT code and BoltzTraP2 26.3.1", "known_error": "In our tests on 28 metals, its plasma frequencies missed the measured ones by 13% in the median and were mostly too high, most of all in the magnets Fe and FeSn, at 1.7 and 2.6 times the measured."}, "notes": ["BoltzTraP2 interpolated the bands from 256 irreducible k-points. The sums over the Fermi surface are at 300 K, without spin–orbit coupling. The plasma frequency is Drude's, unscreened. All electrons are taken to have one mean free path λ, which isn't calculated. Correlations that make electrons heavier are left out."], "structure": {"cell": {"a": 6.56}, "sites": [["Pd", "8c", 0.25, 0.25, 0.25], ["Hf", "4a", 0, 0, 0], ["Sn", "4b", 0.5, 0.5, 0.5]], "relaxed_in": "r²SCAN", "starting_structure": "a calculated one from the Materials Cloud three-dimensional crystals database, as copied in the data set Massive Atomic Diversity"}, "values": {"plasma_frequency_eV": 4.36, "rms_fermi_velocity_1e5_m_per_s": 5.95, "resistivity_times_mean_free_path_1e-16_ohm_m2": 15.6}, "ground_state": {"method": "r²SCAN", "program": "dft", "energy_above_hull_meV_per_atom": 59, "magnetic_order": "none"}, "run_times": {"this_property": ["r²SCAN single point with band energies, 5 runs (4 atoms, 9×9×9 k-mesh): from 8 s (bands at 256 k-points) to 20 s (bands at 320 k-points) on 4 vCPUs (AMD EPYC), summing to 61 s.", "BoltzTraP2, band interpolation and Boltzmann transport, 3 runs (4 atoms, 3 bands): from 8 s (45 irreducible k-points) to 10 s (256 irreducible k-points) on 4 vCPUs (AMD EPYC), summing to 26 s.", "Together these used 5.8 vCPU-minutes."]}}